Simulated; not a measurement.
{"film": "amorphous In–Ga–Zn oxide (In:Ga:Zn = 5:1:3)", "defect": "an oxygen vacancy", "series": "Oxygen vacancies in amorphous In–Ga–Zn oxide (In:Ga:Zn = 5:1:3), from site to site", "method": "Plane-wave PAW DFT in our DFT code, at the one k-point (¼, ¼, ¼) and at the film's own fixed lattice. r²SCAN found the structures, with the middle of a smooth cutoff at 330 eV in the searches and then at 540 eV. HSE06, DD-PBE0 and HISS are single points at those structures, at 510 eV. DD-PBE0 has 1/ε∞ = 0.255 of exact exchange, by the film's calculated ε∞, and HISS is a double range-separated hybrid. An even number of electrons was relaxed without spin, and then tested for a lower magnetic state in r²SCAN, but in the hybrids only at saddles with a narrow gap. \"HSE06, relaxed\" is no single point, but has each structure converged again in HSE06. At each charge DFT relaxed starting structures about the site, and for a full shell that stayed there a learned potential proposed more. The lowest form at the site was taken, which needn't be the lowest in the cell. Where hops were searched, it then settled, step by step, into any lower minimum that it reaches with its electrons kept, either over less than 0.2 eV or, if that minimum is no hop away, by a way no higher than its lowest hop. Values are for the settled form unless they say otherwise. A vacancy lies at that O site of the perfect film which is left over when all O are matched to those by the least movement, so it can move while trapped electrons stay on some of the same metals. An ionised one often settles at another site, and its main level then includes that move. Annealing, which wasn't done, would let an ionised one find lower sites and the glass close up further about it, and so raise its levels. A formation energy has the Fermi level at the conduction edge, counts O from ½O₂ and H from ½H₂ at rest, and has Kumagai and Oba's correction for a charge's images. A level (q/q′) is the Fermi level at which those charges tie. Levels are counted from the same method's conduction edge in the perfect cell, with its atoms at rest, so a negative one is in the gap and a positive one in the band. That edge is at Γ, from a 2×2×2 mesh. Electrons that spread over more than a quarter of the atoms are the band's, and give no value. Atoms' shares and charges, lengths and harmonic wavenumbers are r²SCAN's. A free energy adds the ideal gas and three modes for each atom that comes or goes, and no other change in the film's vibrations or edges. To see whether the glass itself had relaxed, each full shell's form was undone, with any missing O put back in the best of up to 25 holes. A form one hop away wasn't, and may include such a gain. It's the end of one of the lowest few hops, and others may end lower. In, Ga and Zn count as bonded to O within 2.65, 2.35 and 2.5 Å, and to H within 2.45, 2.2 and 2.25. A bond to O is broken or made if it passes that by 0.15 Å on both sides. Coordinates are in Å from the O, the vacant site, the H or the middle of two H.", "film's_making": "The film is modelled by 6 cubic, periodic and stoichiometric cells of 168 atoms, with no surface and no hydrogen of their own. A learned potential cooled each from a melt, at 10 K/ps from 1,900 to 700 K, at no pressure. 2 more of this film's cells were dropped for beginning to crystallise. r²SCAN relaxed the cells to zero pressure, though a cube keeps a shear stress of about 1 GPa, and aged them: it put a vacancy (neutral, and +2) or a proton at each O, or a hydride beside each metal atom, relaxed, undid that and relaxed again, and kept any form that was over 0.04 eV lower with no O–O or metal–metal bond. A wider search can still find lower ones. A sputtered or ALD film isn't made so, and its structure may differ.", "known_errors": "At 34 sites r²SCAN's search was repeated with twice the effort and another seed. Of their 60 forms, 49 kept their energy within 0.05 eV. Seven came out lower, by up to 0.4 eV (about 30% of r²SCAN's gap), and four higher, by up to 0.75. Forms in five compositions were relaxed again in cells eight times as large, in r²SCAN at the lower cutoff and with no new search. Some bare vacancies then gave their electrons to the band, and fell by 0.4 to 1.5 eV (30% of r²SCAN's gap or more), so the small cell can hold forms that a film wouldn't. They were all three neutral ones whose filled level lay within 0.3 eV of the conduction edge, three of 13 from there to 0.7, and seven of nine at +1 within 0.6, but none of 13 deeper forms. With electrons kept at the defect, 39 levels moved by 0.05 eV (root mean square; 4% of that gap), and 81 formation energies by 0.06, but 20 others, in which more than five atoms move over 0.5 Å, by 0.18 (15%). At the same structures, 16 r²SCAN levels differed in VASP by 0.04 eV, and 40 formation energies by 0.07 (root mean squares; 3 and 5% of the gap). From each method's conduction edge, 29 levels lay on average 0.57 eV higher in r²SCAN than in the RPA with G₀W₀'s edge, and 0.40 higher in HSE06 (19 and 14% of G₀W₀'s gap). DD-PBE0's and HISS's differed from the RPA's by 2 and 5% of it (root mean squares), though their gaps are 17% wider. Where the ionised vacancy barely stays at its site, how far it settles depends on the search. ", "lab_check": "We found no measured thermodynamic level or formation energy of this defect in an amorphous film, so those and their trends with composition are unchecked. In crystalline ZnO, each method makes the vacancy deep, with no stable +1 charge, as is observed. Its filled level's depth there was 32% (1.0 eV) less than its absorption peak's energy in HSE06, which misses our bar of 0.8 eV, and 9 to 11% less in DD-PBE0 and HISS. With no bar set, 53 neutral vacancies' filled levels in amorphous InGaZnO₄ were compared with the mean optical depths of states in two sorts of transistor, which were put down to vacancies only by comparison with DFT. On average HSE06's were 17 and 31% too shallow, DD-PBE0's 36 and 13% too deep, and HISS's within 15%. HSE06's gap of amorphous InGaZnO₄ is 21% under measured ones, and DD-PBE0's and HISS's are 8 to 9% over.", "cell": {"atoms": "In40 Ga8 Zn24 O96", "side_Å": 12.97, "film's_density_g/cm³": 6.31}, "site": "cell 2, site 135 (In4), an O that was chosen at random, apart from its cell's others", "that_O_in_the_perfect_film": {"its_metals_(and_how_many_O_each_has)": "In at 2.11 Å (5 O), In at 2.12 Å (5 O), In at 2.13 Å (5 O), In at 2.27 Å (6 O)", "Bader_charge_e": -1.29, "electron's_potential_energy_over_the_mean_at_O_eV": -0.34, "atoms_within_3.5_Å_xyz": "O 0.00 0.00 0.00; In -0.90 -0.95 1.66; In -0.52 2.01 0.42; In -0.15 -0.73 -2.00; In 2.23 0.32 0.31; O 1.73 0.60 -1.82; O -0.16 -2.64 0.52; O -1.31 1.24 2.20; O 1.46 2.19 1.16; O 0.69 -0.39 2.95; O -2.05 -1.64 -1.80; O -2.20 2.34 -0.81; Zn 1.64 -2.80 -0.69; Zn 0.70 2.10 -2.52; O -0.69 0.84 -3.23"}, "cell's_gap_eV": {"r²SCAN": 1.18, "HSE06": 2.23, "DD-PBE0": 2.97, "HISS": 3.12, "HSE06, relaxed": 2.28}, "calculated_static_permittivity_in_the_correction": 14.3, "charges": [{"charge": "+2", "starting_structures": "28, of which 7 went to another place or bonding", "has_settled_at_another_O_site": {"its_metals_(and_how_many_O_each_has)": "Zn at 2.09 Å (4 O), In at 2.11 Å (5 O), In at 2.16 Å (6 O), In at 2.30 Å (6 O)", "Bader_charge_e": -1.29, "electron's_potential_energy_over_the_mean_at_O_eV": 0.31}, "from_the_chosen_site_Å": 5.55, "film's_change": {"furthest_move": "O by 2.41 Å", "move_over_0.5_Å": "19 O, 6 In and 5 Zn", "bonds_broken": "11 In–O and 6 Zn–O", "bonds_made": "12 In–O and 6 Zn–O"}, "atoms_within_3.5_Å_xyz": "O 1.06 1.31 -0.53; O -1.43 -0.54 1.30; Zn 0.18 0.15 2.16; In -0.56 2.51 0.13; In 0.89 0.61 -2.42; In -0.93 -2.43 0.82; O 2.03 -0.23 1.89; O -2.41 1.64 -0.60; O 1.12 -2.73 0.51; O -0.32 2.11 2.17; Zn -2.97 0.52 0.91; O 0.33 -1.32 -2.98; In 2.86 -1.64 0.61; O 2.92 -1.05 -1.42; O -0.87 1.51 -2.95", "of_which_the_images'_correction_in_r²SCAN_eV": 0.2}, {"charge": "+1", "starting_structures": "5, of which 4 gave electrons to the conduction band", "trapped_electrons": {"of_the_highest_filled_level": "In with 4 O has 10% (and gains 0.22 e), In with 5 O has 10% (and gains 0.22 e), In with 4 O has 10% (and gains 0.20 e)", "closest_of_those_metals": "In–In at 3.22 Å, against 3.23 in the perfect film"}, "film's_change": {"furthest_move": "O by 0.61 Å", "move_over_0.5_Å": "1 O", "bonds_broken": "1 In–O", "bonds_made": "2 In–O"}, "trapped_electrons'_Kohn–Sham_level_eV": {"r²SCAN": -0.29, "HSE06": -0.73, "DD-PBE0": -1.4, "HISS": -1.21}, "of_which_the_images'_correction_in_r²SCAN_eV": 0.12}, {"charge": "0", "starting_structures": "35, of which 9 gave electrons to the conduction band", "trapped_electrons": {"of_the_highest_filled_level": "In with 4 O has 11% (and gains 0.41 e), In with 5 O has 10% (and gains 0.37 e), In with 4 O has 8% (and gains 0.29 e)", "closest_of_those_metals": "In–In at 3.01 Å, against 3.23 in the perfect film"}, "film's_change": {"furthest_move": "O by 1.20 Å", "move_over_0.5_Å": "10 O, 1 Zn and 4 In", "bonds_broken": "3 In–O and 2 Zn–O", "bonds_made": "4 In–O and 4 Zn–O"}, "atoms_within_3.5_Å_xyz": "In -0.44 -0.68 -1.49; O 1.46 0.24 -0.91; In -0.46 1.80 0.25; In -1.21 -0.87 1.42; In 2.29 0.54 1.05; O -0.26 -2.59 0.37; O 0.86 -0.30 2.55; O -1.31 1.23 2.15; O 1.29 2.39 1.32; O -0.62 0.72 -3.08; Zn 1.05 1.77 -2.49; O 0.83 -2.07 -2.46; O -2.19 2.38 -0.83; O -2.25 -1.78 -1.84; O 0.46 3.19 -1.14; Zn 1.49 -3.01 -0.88", "trapped_electrons'_Kohn–Sham_level_eV": {"r²SCAN": -0.13, "HSE06": -0.59, "DD-PBE0": -1.26, "HISS": -1.02, "HSE06, relaxed": -0.84}, "a_lower_form_one_hop_away": {"hop": "the vacancy moves", "barrier_in_r²SCAN_eV": 2.12}}], "notes": ["At charge +2, it settled further once its search was pooled with another in this cell.", "At charge +1, in relaxed HSE06, the electrons lie in the conduction band, so there is no value.", "At charge +1, in r²SCAN, the highest filled level lies over the conduction edge or within 0.6 eV of it, so in a larger cell the band may take its electrons.", "At charge +1, the program warns of unconfirmed_state in HSE06, DD-PBE0 and HISS.", "At charge +1, the program warns of gap_may_close in relaxed HSE06.", "At charge +1, relaxing in HSE06 led to another structure, with a move of 1.8 Å, so that has no value.", "At charge 0, in r²SCAN, the highest filled level lies over the conduction edge or within 0.3 eV of it, so in a larger cell the band may take its electrons."], "note_on_the_runs": "A run of rough relaxations has up to four, with the time of all and the steps of the longest.", "run_times": ["rough r²SCAN relaxations of a search, in our DFT code, 42 runs (167 to 168 atoms): 31 to 947 s each on 8 vCPUs (AMD EPYC, Intel Xeon).", "relaxations with a learned potential, and not DFT, 2 runs (167 atoms): 6 to 15 s each on one shared H100.", "rough r²SCAN relaxations of a search, in our DFT code, 9 runs (167 to 168 atoms): 160 to 1,864 s each on 4 vCPUs (AMD EPYC, AMD EPYC 9755, Intel Xeon).", "r²SCAN relaxation and single point, in our DFT code, 6 runs (167 to 168 atoms): 267 to 454 s each on 8 vCPUs (AMD EPYC, AMD EPYC 9755, Intel Xeon).", "single points in HSE06, DD-PBE0, HISS, with the search for lower states, in our DFT code, 2 runs (167 atoms): 39 to 197 s each on one H100.", "HSE06 relaxation and single point, in our DFT code, 2 runs (167 atoms): 21 to 61 s each on one H100.", "single points in HSE06, DD-PBE0, HISS, with the search for lower states, in our DFT code, 3 runs (167 to 168 atoms): 38 to 89 s each on one H200.", "HSE06 relaxation and single point, in our DFT code, 3 runs (167 to 168 atoms): 21 to 26 s each on one H200.", "the molecule O₂ in each method, in our DFT code (2 atoms): 43 s on one H200.", "r²SCAN force constants by finite differences, in our DFT code (168 atoms): 268 s on 8 vCPUs (AMD EPYC).", "single points in r²SCAN, HSE06, DD-PBE0, HISS, with the search for lower states, in our DFT code (168 atoms): 128 s on one H200.", "single points in HSE06, with the search for lower states, in our DFT code (168 atoms): 43 s on one H200."]}